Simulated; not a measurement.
{"formula": "BaAg2MgV2O8", "space_group": "P-3", "property": "point defect", "of": {"defect": "Mo on V's site"}, "method": {"name": "r²SCAN supercell at one k-point, searched from several starting structures in PBEsol, relaxed in VASP, given its energies by single points in our DFT code, corrected for its size, and set against HSE06's band edges", "program": "VASP 6.6.1 for the supercells' structures, with our DFT code for their energies, our DFT code for the band edges and the permittivity, and pydefect 0.10.1 for the correction", "known_error": "Twenty donors' levels were 0.15 eV from measured ones on average, but the seven deeper than 0.1 eV were 0.4 off and the worst 1.4; formation energies were 0.5 eV off for Schottky and Frenkel pairs, nearly all in halides, and a like calculation of neutral oxygen vacancies was 0.8 eV off. All those tests but the oxygen vacancies' had VASP's energies for the supercells, and not our DFT code's. The cells weren't relaxed again in our DFT code, which would usually change the energies only slightly. A capture's relaxation and emission peak are more sensitive to that."}, "notes": ["Charges from +1 to −1 were calculated, in a supercell of 84 atoms whose images lie 9.5 Å apart. There, at one mean-value k-point, away from Γ, VASP relaxed eleven defect structures with PBEsol, and then, with r²SCAN, the best at each charge that the defect held. A relaxation stops, often at its first step in the second functional, once it is predicted to gain under 4 meV more in the first or 8 meV in the second, and that gain is counted. One that runs out of steps may have up to 50 meV left. The size correction (after Kumagai and Oba) uses a static permittivity of 10.4 to 16.7 by axis.", "Where Mo has a partly filled d or f shell, its levels are less sure, since r²SCAN misplaces such a shell.", "The remaining notes are on the crystal's structure and ground state.", "r²SCAN puts Cu's and Ag's filled d levels too high, so such a compound's gap is typically 0.8 to 1.5 eV too narrow, and can close."], "caution": "Some of these results are doubtful; see the notes after them.", "structure": {"cell": {"a": 5.509, "c": 7.215}, "sites": [["Ag", "2d", "1/3", "2/3", 0.3175], ["Ba", "1a", 0, 0, 0], ["Mg", "1b", 0, 0, 0.5], ["V", "2d", "1/3", "2/3", 0.7489], ["O", "2d", "1/3", "2/3", 0.9815], ["O", "6g", 0.0897, 0.3331, 0.6757]], "relaxed_in": "r²SCAN", "starting_structure": "a calculated one from the Materials Cloud three-dimensional crystals database, as copied in the data set Massive Atomic Diversity"}, "values": {"host_band_gap_eV": 4.42, "stable_charges": [1, 0, -1], "transition_levels": [{"charges": "+1/0", "above_valence_band_eV": 3.42, "below_conduction_band_eV": 1.0}, {"charges": "0/-1", "above_valence_band_eV": 3.78, "below_conduction_band_eV": 0.65}], "formation_energy_with_fermi_level_at_valence_band_top_eV": {"+1": -1.09, "0": 2.33, "-1": 6.1}, "formation_energy_with_fermi_level_in_mid_gap_eV": 1.12, "growth_for_these_energies": {"chemical_potentials_from_elements_at_0_K_eV": {"Mo": -6.02, "V": -6.66}, "in_equilibrium_with": ["elemental Ag", "solid BaMoO₄ from the Materials Project", "solid Ba₂V₂O₇ from the Materials Project", "solid Mg₂V₂O₇ from the Materials Project"]}, "unpaired_electrons": {"+1": 0, "0": 1, "-1": 0}, "capture_of_a_carrier": {"charge_before": 0, "captures": "hole", "zero_phonon_line_eV": 3.42, "relaxation_energy_eV": 1.13, "mean_phonon_energy_meV": 59, "huang_rhys_factor": null, "classical_barrier_to_nonradiative_capture_eV": null, "emission_peak_if_radiative_eV": 2.3, "emission_width_at_300_K_eV": 0.67}}, "ground_state": {"method": "r²SCAN", "program": "our DFT code", "energy_above_hull_meV_per_atom": 0, "magnetic_order": "none"}, "notes_on_the_results": {"notes": ["Aligned by the mean electrostatic potential, HSE06's valence-band top lies 0.80 eV below r²SCAN's, and its conduction-band bottom 0.43 eV above r²SCAN's, whose gap is 3.20 eV with the supercell's settings. Unless it is said below, a deep level stays put while those edges move, so its depth changes by that edge's shift.", "The formation energies and levels are from single points in our DFT code with r²SCAN, at the same k-point, on the structures that VASP relaxed: the perfect cell's and the defect's at charges of +1, 0 and −1. The elements' energies are our DFT code's too, as the chemical potentials are. The structures, the spins, the orbitals that decide which states count and the relaxation that follows a capture are VASP's. So are r²SCAN's own gap and band edges above, and the energy by which the perfect crystal traps a carrier, which therefore compares only roughly with the energies here.", "At a charge of +1, it has 4 O at 1.74 to 1.79 Å, where V had 4 O at 1.68 to 1.73 Å. At a charge of 0, with one unpaired electron and 71% of the atoms' spin on one Mo, it has 4 O at 1.79 to 1.85 Å, where V had 4 O at 1.68 to 1.73 Å. At a charge of −1, it has 4 O at 1.80 to 1.86 Å, where V had 4 O at 1.68 to 1.73 Å, and one O atom has moved 0.8 Å off its site.", "By these energies the crystal can't form from O₂ at 1000 K and 1 bar (−1.10 eV for O), so the growth that needs the least of that gas is taken, whether or not it is the best.", "At a charge of 0 the defect can capture a hole from the valence-band top, which frees 3.42 eV. The atoms then move, by 6.8 amu^½ Å in mass-weighted distance, and give 1.13 eV to phonons, so the emission peaks at 2.30 eV. Of that relaxation, 0.28 eV is the correction for the cell's size, mostly for the ions' polarisation beyond it. The motion and its forces are only those within the cell. By the forces that set off that motion, the phonons' mean energy is 59 meV. That makes the band 0.61 eV wide at half its height in the cold, and 0.67 eV at 300 K. The classical barrier to capture and the Huang–Rhys factor are too sensitive to the small forces that were left on the initial structure to be given. Any error in HSE06's gap passes into these energies. Stiff modes rule the phonons' mean energy, and far softer ones the atoms' motion, so a Huang–Rhys factor made from that energy couldn't be trusted. This isn't the light of a transition within Mo's own d or f shells, which wasn't calculated. The hole is taken from its band's edge, though by this method it first traps itself in this crystal, by 0.67 eV, which would lower the zero-phonon line by as much. In our tests in GaN, this method's emission peaks were 0.15 to 0.9 eV too low.", "With the Fermi level less than 1.09 eV above the valence-band top its energy is below zero, so it would form until it had pushed the Fermi level back.", "By this method, the last electron at a charge of −1 is bound hardly more deeply, if at all, than one that traps itself in the perfect crystal, which gains 0.70 eV with its self-interaction avoided. So it may belong or pass to the host, and that charge may not be stable. Each charge's spin was chosen at a k-point that splits degenerate levels, and in PBEsol unless another came close there, so a higher one may be the true one. Only the nearest neighbours are listed, so longer bonds may be left out. In such a compound of V, HSE06's gap may be too wide as well as too narrow, and the levels' depths err with it. The edges' error also passes into the formation energies of charged states, and of those with a shallow or localised carrier."]}, "run_times": {"this_property": ["Our DFT code, r²SCAN single point (14 atoms, 4×4×4 k-mesh): 8 s on 4 vCPUs (AMD EPYC).", "Our DFT code, HSE06 single point with band energies (14 atoms, 24 k-points, bands at 2 k-points): 29 s on 16 vCPUs (AMD EPYC).", "Our DFT code, r²SCAN single point with band energies (14 atoms, 108 k-points, bands at 4 k-points): 10 s on 4 vCPUs (AMD EPYC).", "Our DFT code, r²SCAN DFPT Γ-point phonons, permittivity and Born charges with their ground state (14 atoms, 4×4×4 k-mesh, further k-points of its own for the field's response): 22 s on 16 vCPUs (AMD EPYC).", "Our DFT code, r²SCAN DFPT Γ-point phonons with their ground state (14 atoms, 192 k-points): 46 s on 16 vCPUs (AMD EPYC).", "pydefect, finite-size charge corrections, 12 runs: 2 s each on 4 vCPUs (AMD EPYC), summing to 24 s.", "Our DFT code, r²SCAN single point, 4 runs (84 atoms, 1 k-point): from 24 s to 74 s (both of those: charged cell) on 4 vCPUs (Intel Xeon), summing to 3.5 min.", "Its runs, timed or not, include those on the perfect crystal, and any on an element, but not those behind its hull of competing phases."]}}